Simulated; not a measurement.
{"subject": "Diffusion of one Ir adatom on bare β-Mo₂N(001)", "series": ["Adatoms on bare β-Mo₂N(001), in which the adatom changes", "Ir adatoms on bare faces of compounds and semiconductors, in which the substrate changes"], "substrate": "The cell has Mo₆₄N₃₂ and one adatom, in 12.01 × 12.01 Å at 90°, and is 21.9 Å high. The slab was cut from the bulk crystal, with 4 atomic layers. The lowest 2 are held at the bulk's places. The best arrangements from annealing with the learned potential PET-MAD-S were at most 0.01 eV lower in DFT. Its lattice constants are r²SCAN+rVV10's. In r²SCAN+rVV10 this slab is slightly lower with weak magnetic moments, which may be an artefact of the functional. The clean slab was relaxed in each semilocal method, also from one random shake, which found nothing lower by over 0.02 eV.", "method": {"rev-vdW-DF2": "Plane-wave PAW in the DFT code, with a cutoff of 510 eV (the middle of a smooth one), 3 × 3 k-points centred on Γ, Gaussian smearing of 0.15 eV extrapolated to zero, and a dipole correction. Sites and saddles were run without spin, unless a test of each found a lower magnetic state. Each site and saddle is converged to 0.03 eV/Å on DFT's own forces, and each saddle's DFT curvature along its path is negative or nearly zero, unless a doubt says otherwise. Forces had an SCF tolerance of 1e-6 eV an atom, which is looser than the default. Each energy had the default, and the program's search for lower electronic states. In a magnetic slab that search keeps the order of the slab's moments.", "r²SCAN+rVV10": "Converged in the same way in the same cell, with a cutoff of 570 eV. rev-vdW-DF2's points didn't give its barriers, so it had a search of its own, from those paths.", "RPBE": "Converged in the same way in the same cell, with a cutoff of 510 eV. Its points began at rev-vdW-DF2's, and it had no search of its own for other sites or paths.", "search": "The learned potential PET-MAD-S v1.6.0, corrected to this case's 41 rev-vdW-DF2 points, proposed the structures. From 9 unlike places it found 1 site and traced 2 paths between sites. Exchange with the surface's atoms isn't covered. Every energy here is DFT's, but which sites a saddle joins, and the stability of each point in other directions, rest on that corrected potential.", "left_out": "The energies have no zero-point or thermal part, and no spin–orbit coupling. The cell is neutral, and the surface has no defects but those named."}, "known_errors": ["Against 87 measured barriers on flat faces, mostly of metals, r²SCAN+rVV10's median error is 26% (0.08 eV), more often too high than too low, which misses our mark of 20%. Between cases that share an adatom or a substrate and differ by over 0.1 eV, it has the right order in 169 of 186 pairs, with a mean error of 47% of the mean difference. The measurements have errors too, and those of different laboratories sometimes differ severalfold. Only 9 of them aren't on metals (Ge(001), Si(001), TiO2(110), graphene), and there the median error is 31% (0.09 eV), or 26% in PBEsol.", "Against 26 measured adsorption energies of metal atoms, nearly all on metals, r²SCAN+rVV10's median error is 26% (0.53 eV; always guessing the measured median gives 15%), and it binds too strongly in 21. That misses our mark of 10%.", "A harder search from other starts, begun on another potential, was made for 19 random cases of this sort (4 slower ones, on the less symmetric faces above all, had not ended, and may do worse). It changed 1 of 18 barriers by over 0.03 eV (+0.12 eV), and 3 more had a value in only one of the searches. Rearranged structures are only met by chance, and it met one over 0.1 eV below the usual search's lowest in 4 of those cases. In one its lowest site was 0.1 eV (3%) lower.", "Thicker or wider slabs of this sort weren't tried with an adatom."], "meanings": "An adsorption energy is from the clean slab and the free atom, and is negative where the atom binds. A barrier for hopping is the highest saddle on the lowest route that was found from the adatom's lowest site to a copy of it, less that site's energy. A structure counts as rearranged, and not as a site, if an atom of the slab has left its place, or if the adatom lies over 2 Å below where it would touch the slab from above (by covalent radii).", "doubts": ["Some of these results are doubtful; see the notes after them."], "energies_eV": {"barrier for hopping, in the easiest direction": {"rev-vdW-DF2": 1.415, "r²SCAN+rVV10": 1.389, "RPBE": 1.446}, "barrier for hopping, in any other direction": {"rev-vdW-DF2": 1.436, "r²SCAN+rVV10": 1.389, "RPBE": 1.451}, "adsorption energy": {"rev-vdW-DF2": -6.768, "r²SCAN+rVV10": -6.415, "RPBE": -5.665}}, "agreement_between_methods": ["The barrier for hopping spans 0.057 eV among these 3 methods, or 4% of their mean size.", "The adsorption energy spans 1.103 eV among these 3 methods, or 18% of their mean size.", "They agree on the sign of each energy that more than one of them gives."], "rates_per_second": {"about": "At 25, 100, 250 and 400 °C, for crossing one copy of that saddle from the site that its barrier counts from, by transition-state theory with no tunnelling or recrossing. Every method takes rev-vdW-DF2's prefactors, which treat the adatom alone, on a held slab, as a quantum harmonic oscillator. The prefactors haven't been checked against measurements, and an error of 0.1 eV in a barrier changes a rate 49-fold at 25 °C and 5.6-fold at 400 °C.", "hopping, in the easiest direction": {"prefactor": "9.4e11, 9.4e11, 9.5e11, 9.5e11 (from vibrations of 1.7, 2.4 and 4.0 THz at the site, and 3.4 and 5.2 THz across the saddle)", "rev-vdW-DF2": "1.1e-12, 7.3e-8, 2.2e-2, 2.4e1", "r²SCAN+rVV10": "3.1e-12, 1.6e-7, 3.9e-2, 3.8e1", "RPBE": "3.4e-13, 2.8e-8, 1.1e-2, 1.4e1", "fastest_over_slowest": "9.2, 5.9, 3.5, 2.7"}, "hopping, in any other direction": {"prefactor": "8.8e11, 8.8e11, 8.9e11, 8.9e11 (from vibrations of 1.7, 2.4 and 4.0 THz at the site, and 3.6 and 5.3 THz across the saddle)", "rev-vdW-DF2": "4.7e-13, 3.6e-8, 1.3e-2, 1.6e1", "r²SCAN+rVV10": "2.9e-12, 1.5e-7, 3.7e-2, 3.5e1", "RPBE": "2.6e-13, 2.2e-8, 9.3e-3, 1.2e1", "fastest_over_slowest": "11, 6.9, 4, 2.9"}}, "routes_in_rev-vdW-DF2": {"barrier for hopping, in the easiest direction": "On the corrected potential the route has 1 move, of 4.2 Å, and advances by (3.0, 3.0) Å.", "barrier for hopping, in any other direction": "On the corrected potential the route has 1 move, of 4.2 Å, and advances by (3.0, -3.0) Å."}, "sites_and_saddles_in_rev-vdW-DF2": {"lowest site": {"nearest_neighbours_A": "2 Mo at 2.61, 2 Mo at 2.65", "height_over_the_clean_slab's_outermost_atom_A": 1.39, "most_displaced_atom_of_the_slab": "Mo, by 0.12 Å", "adatom's_Bader_charge_e": -0.74, "adatom's_Hirshfeld_moment_muB": 0.0, "change_in_the_work_function_eV": 0.05, "atoms_around_the_adatom_A": "Ir 0.00 0.00 0.00; Mo -1.44 1.44 -1.64; Mo 1.44 -1.44 -1.64; Mo -1.44 -1.44 -1.69; Mo 1.44 1.44 -1.69; N 0.01 -3.05 -1.43; N -3.06 0.01 -1.43; N 3.06 -0.01 -1.43; N -0.01 3.06 -1.43; Mo 0.00 0.00 -3.51"}, "saddle of the hop in the easiest direction": {"energy_over_the_lowest_site_eV": 1.415, "nearest_neighbours_A": "1 N at 1.96, 1 Mo at 2.33", "height_over_the_clean_slab's_outermost_atom_A": 1.44, "most_displaced_atom_of_the_slab": "N, by 0.39 Å", "adatom's_Bader_charge_e": -0.4, "adatom's_Hirshfeld_moment_muB": 0.0, "change_in_the_work_function_eV": 0.08, "adatom's_rough_share_of_the_motion_along_the_path": 0.87, "atoms_around_the_adatom_A": "Ir 0.00 0.00 0.00; N -0.87 0.87 -1.52; Mo 1.06 -1.06 -1.79; Mo 0.90 2.18 -1.68; Mo -2.18 -0.90 -1.68; Mo -2.24 2.24 -1.83; Mo -0.58 0.58 -3.59; N 2.49 -2.49 -1.47"}, "saddle of the hop in another direction": {"energy_over_the_lowest_site_eV": 1.436, "nearest_neighbours_A": "1 N at 1.95, 1 Mo at 2.35", "height_over_the_clean_slab's_outermost_atom_A": 1.49, "most_displaced_atom_of_the_slab": "N, by 0.35 Å", "adatom's_Bader_charge_e": -0.4, "adatom's_Hirshfeld_moment_muB": 0.0, "change_in_the_work_function_eV": 0.09, "adatom's_rough_share_of_the_motion_along_the_path": 0.82, "atoms_around_the_adatom_A": "Ir 0.00 0.00 0.00; N -0.82 -0.81 -1.57; Mo 1.14 1.15 -1.70; Mo 0.89 -2.08 -1.84; Mo -2.08 0.89 -1.84; Mo -2.24 -2.24 -1.79; Mo -0.58 -0.58 -3.65; N 2.54 2.54 -1.50; N 0.93 0.93 -3.75"}}, "in_the_other_searches": {"r²SCAN+rVV10": {"lowest site": {"nearest_neighbours_A": "2 Mo at 2.60, 1 Mo at 2.63, 1 Mo at 2.65", "size_of_the_adatom's_moment_muB": 0.38}, "saddle of the easiest hop": {"nearest_neighbours_A": "1 N at 2.30, 1 Mo at 2.37, 1 Mo at 2.44", "size_of_the_adatom's_moment_muB": 0.33}}}, "clean_surface": {"work_function_eV": {"rev-vdW-DF2": 4.14, "r²SCAN+rVV10": 3.77, "RPBE": 3.64}, "top_layer's_d_band_centre_from_the_Fermi_level_eV": {"rev-vdW-DF2": {"Mo": -0.27}}, "largest_Hirshfeld_moment_of_an_atom_muB": {"rev-vdW-DF2": 0.0, "r²SCAN+rVV10": 0.51, "RPBE": 0.0}}, "free_atom": {"moment_muB": {"rev-vdW-DF2": 3.0, "r²SCAN+rVV10": 3.0, "RPBE": 3.0}}, "notes_on_the_results": {"doubts": ["r²SCAN+rVV10 converged on a lower saddle than the one given, which the search's last paths don't include, so it may have missed a lower route.", "r²SCAN+rVV10 converged on a lower minimum than the one given, which the search's last paths don't include, so it may have missed a lower site.", "The search met a structure in which the atom has gone beneath the surface, or displaced or reacted with its atoms, and which is 0.19 eV lower in r²SCAN+rVV10. So any barriers are those of a metastable adatom, and the barrier to that structure, which wasn't calculated, may be lower.", "The clean slab is magnetic in r²SCAN+rVV10 (up to 0.51 μB on an atom), but not in rev-vdW-DF2 and RPBE. That magnetism may be an error of the functional, which its values then carry."]}, "run_times": ["r²SCAN+rVV10 relaxation of a clean slab (96 atoms): 3,805 s on 16 vCPUs (AMD EPYC).", "rev-vdW-DF2 relaxation of a clean slab, 2 runs (96 atoms): 217 to 707 s each on 16 vCPUs (AMD EPYC).", "search for sites and paths on the learned potential PET-MAD-S v1.6.0 (97 atoms): 154 s on 8 vCPUs (Intel Xeon).", "rev-vdW-DF2 single points that steer the search in the DFT code, 5 runs (97 atoms): 183 to 535 s each on 16 vCPUs (AMD EPYC, Intel Xeon).", "search for sites and paths on the learned potential PET-MAD-S v1.6.0, corrected to the DFT points so far, 11 runs (97 atoms): 228 to 916 s each on 8 vCPUs (AMD EPYC, Intel Xeon).", "rev-vdW-DF2 points that settle a minimum, and its search for lower states, in the DFT code, 2 runs (97 atoms): 759 to 2,275 s each on 16 vCPUs (AMD EPYC, Intel Xeon).", "rev-vdW-DF2 points that settle a saddle, and its search for lower states, in the DFT code, 3 runs (97 atoms): 981 to 2,676 s each on 16 vCPUs (AMD EPYC, Intel Xeon).", "rev-vdW-DF2 single point of a clean slab, with the search for lower states, in the DFT code (96 atoms): 525 s on 16 vCPUs (AMD EPYC).", "rev-vdW-DF2 states of a free atom in the DFT code (1 atoms): 81 s on 8 vCPUs (AMD EPYC).", "rev-vdW-DF2 single points for the adatom's vibrations in the DFT code, 3 runs (97 atoms): 316 to 1,161 s each on 16 vCPUs (AMD EPYC, Intel Xeon).", "r²SCAN+rVV10 single point of a clean slab, with the search for lower states, in the DFT code (96 atoms): 3,986 s on 16 vCPUs (Intel Xeon).", "r²SCAN+rVV10 states of a free atom in the DFT code (1 atoms): 242 s on 8 vCPUs (AMD EPYC).", "r²SCAN+rVV10 points that settle a minimum, and its search for lower states, in the DFT code (97 atoms): 2,273 s on 32 vCPUs (AMD EPYC 9755).", "r²SCAN+rVV10 points that settle a saddle, and its search for lower states, in the DFT code, 3 runs (97 atoms): 3,555 to 9,832 s each on 32 vCPUs (AMD EPYC, Intel Xeon).", "r²SCAN+rVV10 single points that steer the search in the DFT code, 6 runs (97 atoms): 31 to 73 s each on one H100.", "r²SCAN+rVV10 single points that steer the search in the DFT code (97 atoms): 1,089 s on 16 vCPUs (Intel Xeon 6975P-C).", "r²SCAN+rVV10 points that settle a minimum, and its search for lower states, in the DFT code, 3 runs (97 atoms): 134 to 230 s each on one H100.", "r²SCAN+rVV10 points that settle a saddle, and its search for lower states, in the DFT code, 5 runs (97 atoms): 120 to 604 s each on one H100.", "RPBE relaxation of a clean slab, 2 runs (96 atoms): 234 to 774 s each on 16 vCPUs (AMD EPYC).", "RPBE single point of a clean slab, with the search for lower states, in the DFT code (96 atoms): 645 s on 16 vCPUs (AMD EPYC).", "RPBE states of a free atom in the DFT code (1 atoms): 68 s on 8 vCPUs (AMD EPYC).", "RPBE points that settle a minimum, and its search for lower states, in the DFT code (97 atoms): 592 s on 16 vCPUs (AMD EPYC).", "RPBE points that settle a saddle, and its search for lower states, in the DFT code, 3 runs (97 atoms): 1,165 to 1,798 s each on 16 vCPUs (AMD EPYC, Intel Xeon)."]}